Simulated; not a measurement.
{"formula": "WFeB", "space_group": "Pnma", "property": "magnetocrystalline anisotropy and orbital moments", "method": {"name": "r²SCAN with spin–orbit coupling, in the projected form, by second variation, summed by tetrahedra, without the spins' canting", "program": "dft", "known_error": "On 20 ferromagnetic metals in our tests, given their measured structures and orders, it had the measured easy direction for 16 and the anisotropy constant within a factor of two for 10, but another order can reverse its sign. r²SCAN has no unique form for spins that can tilt. On 60 random magnets with small cells, in the DFT code but with smearing, older PAW data and coarser k-meshes, the spin–orbit part in its multicollinear form, which we trust less, differed from the projected form's by a median of 21%, and had the other sign for 6."}, "notes": ["With so heavy an element, second variation can be a third off a self-consistent result.", "The anisotropy is for 0 K, and includes the dipolar energy. We haven't tested the orbital moments against measurements.", "The remaining notes are on the crystal's structure and ground state.", "r²SCAN puts the magnetic metals Cr, Fe and Co too low in energy beside many of their compounds, so one that has been made can seem unstable, most of all where that element is among its competing phases.", "r²SCAN can give a metal moments that are too large, or that the real one lacks, and can choose the wrong order."], "structure": {"cell": {"a": 5.798, "b": 3.145, "c": 6.885}, "sites": [["W", "4c", 0.032, 0.25, 0.1695], ["Fe", "4c", 0.1398, 0.25, 0.5589], ["B", "4c", 0.2625, 0.25, 0.8649]], "relaxed_in": "r²SCAN", "starting_structure": "a calculated one from the Materials Project"}, "values": {"anisotropy_constant_MJ_per_m3": 3.12, "anisotropy_energy_meV_per_magnetic_atom": 0.61, "easy_axis": "b", "hard_axis": "a", "direction_is_clear_of_the_k_point_error": true, "orbital_moments_μB": {"spins along b": {"W": -0.007, "Fe": 0.115}, "spins along c": {"W": -0.001, "Fe": 0.094}}}, "ground_state": {"method": "r²SCAN", "program": "dft", "energy_above_hull_meV_per_atom": 14, "magnetic_order": "antiferromagnetic"}, "notes_on_the_results": {"notes": ["In the calculated order, spins are parallel out to 3.15 Å, and opposed in all of the Fe–Fe pairs at 3.91 Å and in all at 3.99 Å. The real crystal's pattern can be another.", "Spin–orbit coupling is added to the collinear state by second variation. In r²SCAN the spin moments within atomic spheres are W ±0.04, Fe ±2.00 μB.", "The easiest direction is b. Spins along c cost 0.61 meV per magnetic atom more, and along a, the hardest, 1.16. The barrier between the first two is K = 3.12 MJ/m³, to within about 0.18 from the k-points and how they are summed.", "In meV per magnetic atom, the energy along c less that along b is made of +0.61 from spin–orbit coupling in second variation with smearing, −0.05 from removing the smearing and +0.06 from the dipolar fields between the atoms (without a sample's shape). Half the change in each element's spin–orbit energy is W +0.79, Fe −0.05, B +0.00. That splits what two elements cause together equally between them, and would add up to the first part if second order were exact.", "Orbital moments are means over a site's atoms, projected on orthogonalised (Löwdin) atomic orbitals, in second variation, and positive where parallel to the atom's spin.", "The dipolar part is summed over the spin density of the run without spin–orbit coupling. It leaves out each atom's field on itself, taking an atom to be all the points that lie nearest to it.", "In its projected form, r²SCAN sees the spin density only along the direction that is being tested, so a tilt of the spins away from that direction has no exchange field. Symmetry lets the spins cant when they lie along some of these directions. The projected form leaves out the energy of that canting, which can exceed the whole anisotropy, and reverse its sign.", "The finest k-mesh has 3,072 points. The directions' energies are summed on it by tetrahedra, which have no smearing but converge more slowly with the k-mesh. The density, the spin and orbital moments and the elements' shares have a Gaussian smearing of 0.1 eV. The PAW data and the cutoff, of 561 eV, are the defaults of the DFT code."]}, "run_times": {"this_property": ["r²SCAN single point (12 atoms, 384 k-points, spin-polarised): 18 s on 8 vCPUs (Intel Xeon).", "NumPy and SciPy, dipolar sum over the spin density: 3 s on 8 vCPUs (Intel Xeon).", "r²SCAN single point with force-theorem magnetic anisotropy, continued from the converged state (12 atoms, 384 k-points, 3,072-point k-mesh for the non-self-consistent bands, spin-polarised): 3.1 min on 8 vCPUs (Intel Xeon).", "Together these used 28 vCPU-minutes."]}}